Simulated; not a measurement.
{"formula": "Ca6Pt5Ag", "space_group": "Cmmm", "property": "plasma frequency and Fermi velocity", "method": {"name": "r²SCAN", "program": "The DFT code and BoltzTraP2 26.3.1", "known_error": "In our tests on 28 metals, its plasma frequencies missed the measured ones by 13% in the median and were mostly too high, most of all in the magnets Fe and FeSn, at 1.7 and 2.6 times the measured."}, "notes": ["BoltzTraP2 interpolated the bands from 380 irreducible k-points. The sums over the Fermi surface are at 300 K, without spin–orbit coupling. The plasma frequency is Drude's, unscreened. All electrons are taken to have one mean free path λ, which isn't calculated. Correlations that make electrons heavier are left out."], "structure": {"cell": {"a": 4.929, "b": 14.829, "c": 7.02}, "sites": [["Ca", "4k", 0, 0, 0.2382], ["Ca", "8n", 0, 0.3286, 0.2453], ["Pt", "2b", 0.5, 0, 0], ["Pt", "4i", 0, 0.1657, 0], ["Pt", "4j", 0, 0.1601, 0.5], ["Ag", "2c", 0.5, 0, 0.5]], "relaxed_in": "r²SCAN", "starting_structure": "a calculated one from the Alexandria database"}, "values": {"plasma_frequency_eV": 3.93, "rms_fermi_velocity_1e5_m_per_s": 8.62, "resistivity_times_mean_free_path_1e-16_ohm_m2": 28.8, "lowest_plasma_frequency_eV": 3.91, "highest_plasma_frequency_eV": 3.97, "resistivity_times_mean_free_path_along_best_axis_1e-16_ohm_m2": 28.1, "resistivity_times_mean_free_path_along_worst_axis_1e-16_ohm_m2": 29.5}, "ground_state": {"method": "r²SCAN", "program": "dft", "energy_above_hull_meV_per_atom": 37, "magnetic_order": "none"}, "notes_on_the_results": {"notes": ["The plasma frequency is 3.97 eV along a, 3.92 along c and 3.91 along b, with a root mean square of 3.93. On their own k-mesh, these sums have 0.17 states per eV and atom at the Fermi level.", "The resistivity times λ is 28.1 × 10⁻¹⁶ Ω m² along a, 29.0 along b and 29.5 along c, with a harmonic mean of 28.8."]}, "run_times": {"this_property": ["r²SCAN single point with band energies, 5 runs (12 atoms, 200 k-points): from 16 s (bands at 70 k-points) to 39 s (bands at 320 k-points) on 16 vCPUs (AMD EPYC), summing to 2.2 min.", "BoltzTraP2, band interpolation and Boltzmann transport, 3 runs (12 atoms, 6 bands): from 5 s (70 irreducible k-points) to 7 s (380 irreducible k-points) on 4 vCPUs (AMD EPYC), summing to 19 s.", "Together these used 36 vCPU-minutes."]}}